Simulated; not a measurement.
{"formula": "LiPmPtSn", "space_group": "F-43m", "property": "Mössbauer parameters", "of": {"nucleus": "119Sn"}, "method": {"name": "r²SCAN", "program": "our DFT code", "known_error": "In our tests its isomer shifts missed 27 measured ones by 0.12 mm/s on average, and its splittings were typically a quarter off, and too large for tin(II)."}, "notes": ["The parameters are for atoms at rest. Velocities are for the γ ray of 23.87 keV.", "The isomer shift is against CaSnO₃ or SnO₂, from the density at the nucleus by a straight line that is fitted to the measured shifts of 27 sites. How well it ranks similar crystals hasn't been tested. Any hyperfine field from the 4f moments of Pm is left out.", "The values leave out spin–orbit coupling.", "The remaining notes are on the crystal's structure and ground state.", "Pm is calculated as trivalent, with its 4f electrons held in the core, so their moment and levels are left out. Its PAW file is pslibrary's, regenerated with an added f projector that was set by agreement with VASP.", "In an intermetallic compound, boride, carbide or silicide of a transition metal, the gap in r²SCAN can be too wide as well as too narrow.", "The ground state's values with spin–orbit coupling are our DFT code's without it, plus the changes that VASP finds in r²SCAN, since our DFT code can't add it with our PAW files that hold 4f electrons in the core."], "structure": {"cell": {"a": 6.807}, "sites": [["Li", "4a", 0, 0, 0], ["Pm", "4c", 0.25, 0.25, 0.25], ["Pt", "4b", 0.5, 0.5, 0.5], ["Sn", "4d", 0.75, 0.75, 0.75]], "relaxed_in": "r²SCAN", "starting_structure": "a calculated one from the Open Quantum Materials Database"}, "values": {"sites": {"Sn": {"isomer_shift_mm_per_s": 1.59, "quadrupole_splitting_mm_per_s": 0}}}, "ground_state": {"method": "r²SCAN", "program": "our DFT code", "energy_above_hull_meV_per_atom": 0, "magnetic_order_without_4f_moments": "none"}, "notes_on_the_results": {"notes": ["By Löwdin's projections, Sn's valence shell holds 1.36 s and 3.25 p electrons. These counts move charge from anions to cations, so they compare only between sites with like neighbours, and to about 0.03 electron. In a few test crystals an s electron was worth about +3.6 mm/s of shift, and a p electron −0.4."]}, "run_times": {"this_property": ["Our DFT code, r²SCAN single point with electric field gradients (4 atoms, 8×8×8 k-mesh): 7 s on 4 vCPUs (Intel Xeon).", "Our DFT code, r²SCAN single point (4 atoms, 8×8×8 k-mesh): 7 s on 4 vCPUs (Intel Xeon).", "Together these used 56 vCPU-seconds."]}}